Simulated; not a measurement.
{"formula": "HfIrPdIn", "space_group": "F-43m", "property": "optical response and colour of a metal", "method": {"name": "r²SCAN", "program": "dft", "known_error": "In our tests on 21 metals, its reflectance near 633 nm missed the measured one by 4 percentage points in the median, but by 19 to 28 in copper, TiN and AuAl₂, and in an earlier test by 38 in VN."}, "notes": ["The spectrum is that of independent particles, without local fields or spin–orbit coupling. The free electrons' damping isn't calculated, but taken as 0.1 eV. The transitions between bands are smeared by 0.1 eV, and their lifetimes, which would smooth peaks and dips, are left out.", "A reflectance is a flat surface's at normal incidence, and the colour is that of its mirror reflection in daylight. They and ε are means over polarisations. The film is free-standing and has that mean ε, and the sunlight is AM1.5G. The sphere is far smaller than the wavelength, and a value for a range is a mean over photon energy. The dip is the lowest clear local minimum from 390 to 750 nm, and its place is only rough.", "The lowest plasmon is taken as the first energy at which ε₁ rises through zero with an ε₂ under 2, or under 5 if that zero is sharp. The strongest peak of energy loss can lie far higher. Over 8 eV ε₁ often grazes zero, so the plasmon can be many eV wide, and another zero could have counted. Its energy hasn't been tested against measurement."], "structure": {"cell": {"a": 6.513}, "sites": [["Hf", "4a", 0, 0, 0], ["Ir", "4c", 0.25, 0.25, 0.25], ["Pd", "4d", 0.75, 0.75, 0.75], ["In", "4b", 0.5, 0.5, 0.5]], "relaxed_in": "r²SCAN", "starting_structure": "a calculated one from the Alexandria database"}, "values": {"unscreened_plasma_energy_of_free_electrons_eV": 4.94, "lowest_plasmon_eV": 14.05, "interband_onset_eV": null, "reflectance_percent": {"450 nm": 40, "550 nm": 42, "633 nm": 35, "650 nm": 36}, "permittivity_at_633_nm": {"ε1": 3.4, "ε2": 9.1}, "dip_in_reflectance": {"wavelength_nm": 610, "reflectance_percent": 35}, "interband_ε2": {"0.5 eV": 51, "0.75 eV": 63, "1 eV": 32, "1.25 eV": 13, "1.5 eV": 12, "2 eV": 8.9, "3 eV": 13, "5 eV": 15}, "colour_CIELAB": {"L*": 69, "a*": -5, "b*": 0, "C*": 6}, "sunlight_absorbed_by_an_opaque_piece_percent": 45, "daylight_through_a_10_nm_film_percent": 36, "absorption_of_a_small_sphere_in_water_um2_per_um3": {"400 to 700 nm": 15, "700 to 1350 nm": 9.3}, "mean_interband_ε2_from_800_to_2500_nm": 35}, "ground_state": {"method": "r²SCAN", "program": "dft", "energy_above_hull_meV_per_atom": 81, "magnetic_order": "none"}, "notes_on_the_results": {"notes": ["The mean ε₁ first rises through zero at 1.76 eV, but with an ε₂ of 7.5 that is too damped to count as a plasmon. The lowest zero that is sharp, or has little loss, is the plasmon at 14.05 eV.", "Up to 8 eV, the mean ε₂ of the transitions between bands has local peaks of 63 at 0.7 eV, 15 at 3.3 eV and 15 at 5.0 eV. It is already over 1 at 0.3 eV, the lowest energy that is looked at, so no onset is given. A clear window, in which it stays under 1 just above the plasmon, is looked for only where the plasmon lies under 5 eV.", "Between 0.5 and 5 eV, a small sphere of it in water absorbs with its most prominent peak at 1.68 eV, where its cross-section for each volume is 25 μm² per μm³ and ε is −3.0 + 7.0i. By 5 eV that cross-section has risen further, to 32. The sphere's plasmon needs ε₁ near −3.5 and a small ε₂."]}, "run_times": {"this_property": ["r²SCAN single point with independent-particle optics (4 atoms, 1,024 k-points, 75 bands, k·p interpolation between the k-points): 28 s on 4 vCPUs (AMD EPYC)."]}}